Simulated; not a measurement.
{"formula": "Sc2ZnIn3", "space_group": "Fmmm", "property": "optical response and colour of a metal", "method": {"name": "r²SCAN", "program": "dft", "known_error": "In our tests on 21 metals, its reflectance near 633 nm missed the measured one by 4 percentage points in the median, but by 19 to 28 in copper, TiN and AuAl₂, and in an earlier test by 38 in VN."}, "notes": ["The spectrum is that of independent particles, without local fields or spin–orbit coupling. The free electrons' damping isn't calculated, but taken as 0.1 eV. The transitions between bands are smeared by 0.1 eV, and their lifetimes, which would smooth peaks and dips, are left out.", "A reflectance is a flat surface's at normal incidence, and the colour is that of its mirror reflection in daylight. They and ε are means over polarisations. The film is free-standing and has that mean ε, and the sunlight is AM1.5G. The sphere is far smaller than the wavelength, and a value for a range is a mean over photon energy. The dip is the lowest clear local minimum from 390 to 750 nm, and its place is only rough.", "The lowest plasmon is taken as the first energy at which ε₁ rises through zero with an ε₂ under 2, or under 5 if that zero is sharp. The strongest peak of energy loss can lie far higher. Over 8 eV ε₁ often grazes zero, so the plasmon can be many eV wide, and another zero could have counted. Its energy hasn't been tested against measurement."], "values": {"unscreened_plasma_energy_of_free_electrons_eV": 3.83, "least_unscreened_plasma_energy_over_polarisations_eV": 3.78, "polarisation_of_plasmon_and_onset": "none, as they are those of the mean ε", "lowest_plasmon_eV": 12.67, "interband_onset_eV": null, "reflectance_percent": {"450 nm": 50, "550 nm": 52, "633 nm": 55, "650 nm": 55}, "permittivity_at_633_nm": {"ε1": 0.46, "ε2": 23}, "dip_in_reflectance": {"wavelength_nm": 480, "reflectance_percent": 49}, "interband_ε2": {"0.5 eV": 33, "0.75 eV": 31, "1 eV": 28, "1.25 eV": 27, "1.5 eV": 25, "2 eV": 22, "3 eV": 18, "5 eV": 7.2}, "colour_CIELAB": {"L*": 77, "a*": 2, "b*": 2, "C*": 2}, "sunlight_absorbed_by_an_opaque_piece_percent": 44, "daylight_through_a_10_nm_film_percent": 23, "width_of_hyperbolic_range_eV": 0.0, "absorption_of_a_small_sphere_in_water_um2_per_um3": {"400 to 700 nm": 13, "700 to 1350 nm": 5.0}, "mean_interband_ε2_from_800_to_2500_nm": 29}, "structure": {"cell": {"a": 6.644, "b": 9.416, "c": 16.302}, "sites": [["Sc", "8f", 0.25, 0.25, 0.25], ["Sc", "8g", 0.2503, 0, 0], ["Zn", "8i", 0, 0, 0.3331], ["In", "8i", 0, 0, 0.1724], ["In", "16m", 0, 0.2419, 0.4137]], "relaxed_in": "r²SCAN", "starting_structure": "a guess, made by putting other elements into a known structure and scaling its cell"}, "ground_state": {"method": "r²SCAN", "program": "dft", "energy_above_hull_meV_per_atom": 62, "magnetic_order": "none"}, "notes_on_the_results": {"notes": ["The free electrons' plasma energy is 3.83 eV (3.9 along a, 3.8 along b and 3.8 along c). The mean ε₁ first rises through zero at 0.89 eV, but with an ε₂ of 30 that is too damped to count as a plasmon. The lowest zero that is sharp, or has little loss, is the plasmon at 12.67 eV.", "The mean ε₂ of the transitions between bands is already over 1 at 0.3 eV, the lowest energy that is looked at, so no onset is given. A clear window, in which it stays under 1 just above the plasmon, is looked for only where the plasmon lies under 5 eV.", "At 633 nm, by axis, ε is 0.70 + 14i along a, 0.05 + 27i along b and 0.63 + 27i along c. Depending on the polarisation, it reflects 47% along a, 59% along b and 58% along c, a contrast of 11 points by the unrounded values.", "The absorption of a small sphere of it in water has no strong, clear peak between 0.5 and 5 eV, but rises to 53 μm² per μm³ by 5 eV. The sphere's plasmon needs ε₁ near −3.5 and a small ε₂.", "From 0.67 eV to 1.90 eV, ε₁ is negative for one polarisation and positive for another, and that is the widest of several such stretches. But to count as hyperbolic it has to be larger in size than ε₂ in both, and no such range is 0.05 eV wide. Within that stretch it comes nearest at 1.00 eV, where ε is −16 + 28i along a, 14 + 30i along b and 14 + 30i along c."]}, "run_times": {"this_property": ["r²SCAN single point with independent-particle optics (12 atoms, 240 k-points, 120-point k-mesh for the optics, 168 bands, k·p interpolation between the k-points): 2.8 min on 4 vCPUs (AMD EPYC)."]}}